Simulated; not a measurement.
{"material": "Rh(001) on Ta₂O₅(111) (B-type pentoxide structure)", "family": "metal films on oxides and halides", "design": {"metal": "Rh(001)", "substrate": "Ta2O5(111)"}, "interface": "Rh(001) on Ta₂O₅(111) (B-type pentoxide structure)", "metal_structure": "fcc", "model": "A clean film on a clean face, at 0 K. It is strained to a common cell with at least six of its atoms to a layer, and never to a smaller one or a multiple of that, even where the two lattices match, so it usually meets the face at many different sites. The work of adhesion is the work to part them, or twice the metal's surface energy if that is less. The contact angle follows from it by the Young–Dupré equation.", "method": "r²SCAN+rVV10 with PAW at 450 eV, in the DFT code. The learned potential PET-MAD searched for the face's reconstruction and the film's placing, and DFT relaxed the lowest that it found, with the ceramic's lower half held and the film's outer layers rigid. There is no dipole correction. Each material's crystal and surface energy, and an insulator's band edges, were calculated once beforehand, and aren't among this design's timed runs.", "check_against_measurements": {"summary": "The work of adhesion was compared with published wetting, mostly read at second hand (Harding 1970, Ogino 1973, Li 1992, Gladkikh 2015, and others). Nearly all is of liquid drops, whose works were divided by 0.78, the median ratio of the liquids' measured tensions to the calculated surface energies. On 46 pairs, changes were 0.73 J/m² off, against 0.84 for predicting none, but changes of substrate alone were no better than predicting none, and Fe, Co and Ni on silica came out about 1 J/m² too low. So the least change is supported only for a change of metal. A single contact angle, fitted to all pairs, does better, at 0.60. Pairs that reacted in the laboratory were left out, though some are allowed here, such as Ti on MgO. The angle was not scored, and the height and the barrier are unchecked. Three pairs that were found later, on Y₂O₃ and BaTiO₃, were missed by 0.4 to 0.6 J/m², and leave those figures nearly as they are. Only 16 of the listed crystals were compared, so the rest are unchecked, as are films of Sb, Bi and compounds.", "properties": {"work of adhesion": {"bar": "missed, with an error in a change of 0.73 J/m² where at most 0.45 was allowed, and 73% of signs right where 80% were needed", "least_change_taken_as_resolved": "0.8 J/m²"}}, "failed": {"a work of adhesion's change between two substrates": "an error in a change of 0.68 J/m², against a bar of 0.45 and 0.60 for predicting no change"}}, "warnings": ["There is no Hubbard U, and no spin unless the metal is a magnet, so electrons that pass to the oxide's cations are poorly described."], "work_of_adhesion_J_per_m2": 1.43, "work_to_part_J_per_m2": 1.43, "work_to_part_before_sides_relax_J_per_m2": 2.74, "work_to_part_by_PET_MAD_J_per_m2": 0.78, "given_back_as_sides_relax_J_per_m2": {"film": 0.09, "ceramic": 1.22}, "contact_angle_degrees": 122, "metal_surface_energy_J_per_m2": 3.08, "ceramic_surface_energy_mean_of_both_faces_J_per_m2": 1.17, "first_layer_above_highest_ceramic_atom_angstrom": 1.54, "first_layer_to_nearest_ceramic_atom": {"Rh–O": {"least_angstrom": 1.99, "mean_angstrom": 2.42, "film_atoms": 14, "film_atoms_near_the_least": 9, "near_means_within_angstrom": 0.35}, "Rh–Ta": {"least_angstrom": 2.65, "mean_angstrom": 3.13, "film_atoms": 14, "film_atoms_near_the_least": 7, "near_means_within_angstrom": 0.35}}, "in_the_top_angstrom_of_a_cell_of_the_bare_face": "5 O and 2 Ta", "area_angstrom2": 100.1, "film_principal_strains": [0.0476, -0.0485], "angle_as_laid_between_film_shortest_in_plane_bond_and_face_shortest_repeat_degrees": 37.4, "k_mesh": [4, 2, 1], "electron_barrier_with_HSE06_edges_eV": 1.57, "ceramic_HSE06_gap_on_its_mesh_eV": 4.79, "barrier_range_over_the_middle_atoms_eV": 0.4, "barrier_definition": "The bulk's HSE06 conduction edge, lined up on the electrostatic potential at the slab's middle atoms, less the slab's r²SCAN+rVV10 Fermi level. The range is the span of those atoms' line-ups. That span is between single sites of a thin, relaxed slab, and isn't the mean's error. In 173 test designs the innermost atoms alone moved the mean by at most about 0.25 eV.", "bulk_HSE06_and_r2SCAN_edges_seconds_on_16_CPUs": 100, "crystals": ["Ta₂O₅ is indexed in C2/c, with a = 12.782 Å, b = 4.846 Å, c = 5.512 Å, β = 104.2°, as DFT relaxed it. It started from the Crystallography Open Database's entry 1528678, of Nb2O5, which PET-MAD relaxed first."], "structure_relaxed_by_PET_MAD": {"cell_angstrom": [[-0.453, 7.325, 0.0], [-13.669, 0.0, 0.0], [0.0, 0.0, 27.779]], "elements": ["O", "O", "O", "O", "O", "O", "Ta", "Ta", "O", "O", "Ta", "Ta", "O", "O", "O", "O", "Ta", "Ta", "O", "O", "Ta", "Ta", "O", "O", "O", "O", "O", "O", "O", "O", "O", "O", "O", "O", "Ta", "Ta", "O", "O", "Ta", "Ta", "O", "O", "O", "O", "Ta", "Ta", "O", "O", "Ta", "Ta", "O", "O", "O", "O", "O", "O", "O", "O", "O", "O", "O", "O", "Ta", "Ta", "O", "O", "Ta", "Ta", "O", "O", "O", "O", "Ta", "Ta", "O", "O", "Ta", "Ta", "O", "O", "O", "O", "O", "O", "Rh", "Rh", "Rh", "Rh", "Rh", "Rh", "Rh", "Rh", "Rh", "Rh", "Rh", "Rh", "Rh", "Rh", "Rh", "Rh", "Rh", "Rh", "Rh", "Rh", "Rh", "Rh", "Rh", "Rh", "Rh", "Rh", "Rh", "Rh", "Rh", "Rh", "Rh", "Rh", "Rh", "Rh", "Rh", "Rh", "Rh", "Rh", "Rh", "Rh", "Rh", "Rh", "Rh", "Rh", "Rh", "Rh", "Rh", "Rh", "Rh", "Rh", "Rh", "Rh", "Rh", "Rh", "Rh", "Rh"], "positions_angstrom": [[-4.192, 1.044, 5.5], [-11.027, 1.044, 5.5], [-13.609, 6.979, 5.936], [-6.774, 6.979, 5.936], [-6.248, 2.85, 6.247], [-13.083, 2.85, 6.247], [-4.344, 2.67, 6.421], [-11.179, 2.67, 6.421], [-2.36, 2.781, 6.409], [-9.194, 2.781, 6.409], [-4.764, 6.576, 6.381], [-11.599, 6.576, 6.381], [-4.421, 4.797, 5.952], [-11.256, 4.797, 5.952], [-1.029, 4.953, 7.202], [-7.863, 4.953, 7.202], [-0.874, 3.128, 7.468], [-7.709, 3.128, 7.468], [-2.901, 6.97, 7.013], [-9.735, 6.97, 7.013], [-1.045, 6.835, 7.433], [-7.88, 6.835, 7.433], [-5.647, 6.394, 7.989], [-12.482, 6.394, 7.989], [-4.453, 2.05, 8.139], [-11.288, 2.05, 8.139], [-0.198, 1.28, 8.318], [-7.032, 1.28, 8.318], [-6.246, 3.772, 9.036], [-13.081, 3.772, 9.036], [-1.99, 3.111, 9.109], [-8.824, 3.111, 9.109], [-1.056, 6.126, 9.492], [-7.891, 6.126, 9.492], [-5.827, 5.528, 9.813], [-12.662, 5.528, 9.813], [-3.92, 5.445, 9.83], [-10.754, 5.445, 9.83], [-5.615, 1.891, 9.84], [-12.45, 1.891, 9.84], [-5.28, 0.135, 10.263], [-12.114, 0.135, 10.263], [-2.404, 0.711, 10.404], [-9.238, 0.711, 10.404], [-2.505, 6.276, 10.795], [-9.339, 6.269, 10.803], [-4.214, 2.689, 10.838], [-11.037, 2.694, 10.853], [-2.294, 2.644, 10.833], [-9.116, 2.646, 10.822], [-0.272, 2.091, 11.135], [-7.101, 2.08, 11.153], [-6.153, 5.015, 11.592], [-12.978, 5.03, 11.567], [-1.886, 4.408, 11.654], [-8.709, 4.378, 11.68], [-1.167, 6.881, 12.345], [-7.964, 6.846, 12.333], [-3.741, 6.213, 12.39], [-10.528, 6.155, 12.446], [-2.312, 1.872, 12.905], [-9.152, 1.812, 12.882], [-0.404, 1.322, 13.188], [-7.161, 1.264, 13.19], [-5.235, 1.206, 13.241], [-12.114, 1.16, 13.087], [-0.461, 5.007, 13.138], [-7.26, 4.977, 13.184], [-7.044, 3.198, 13.661], [-0.162, 3.241, 13.566], [-4.034, 3.743, 13.716], [-10.975, 3.588, 14.186], [-3.851, 1.948, 14.213], [-10.649, 1.705, 14.04], [-5.86, 5.692, 14.297], [-12.72, 5.702, 14.173], [-3.818, 5.628, 14.118], [-10.75, 5.522, 14.155], [-1.908, 5.338, 14.458], [-8.799, 5.245, 14.417], [-0.428, 1.0, 15.013], [-7.448, 0.723, 14.907], [-3.547, 7.5, 14.695], [-10.636, 7.376, 14.9], [-20.934, 7.162, 16.648], [-23.017, 8.704, 16.634], [-17.214, 7.525, 16.69], [-19.117, 9.273, 16.589], [-21.236, 10.714, 16.647], [-22.779, 5.028, 16.545], [-11.302, 6.472, 16.707], [-13.201, 8.216, 16.606], [-15.416, 9.634, 16.58], [-17.376, 11.277, 16.632], [-19.076, 5.402, 16.462], [-11.416, 10.231, 16.379], [-13.522, 11.73, 16.655], [-15.061, 6.017, 16.608], [-20.923, 5.271, 18.494], [-22.982, 6.814, 18.496], [-17.045, 5.767, 18.518], [-19.111, 7.322, 18.485], [-21.134, 8.924, 18.532], [-23.169, 10.518, 18.462], [-11.106, 4.733, 18.506], [-13.179, 6.294, 18.476], [-15.236, 7.827, 18.496], [-17.274, 9.42, 18.504], [-19.287, 11.073, 18.475], [-11.305, 8.521, 18.37], [-13.398, 9.969, 18.514], [-15.474, 11.483, 18.434], [-21.029, 7.084, 20.385], [-23.079, 8.653, 20.385], [-17.156, 7.607, 20.385], [-19.205, 9.177, 20.385], [-21.255, 10.746, 20.385], [-22.852, 4.991, 20.385], [-11.233, 6.56, 20.385], [-13.282, 8.13, 20.385], [-15.332, 9.7, 20.385], [-17.382, 11.27, 20.385], [-18.979, 5.514, 20.385], [-11.459, 10.223, 20.385], [-13.509, 11.793, 20.385], [-15.106, 6.037, 20.385], [-20.916, 5.252, 22.279], [-22.965, 6.822, 22.279], [-17.042, 5.776, 22.279], [-19.092, 7.345, 22.279], [-21.142, 8.915, 22.279], [-23.192, 10.485, 22.279], [-11.12, 4.729, 22.279], [-13.169, 6.299, 22.279], [-15.219, 7.869, 22.279], [-17.269, 9.438, 22.279], [-19.319, 11.008, 22.279], [-11.346, 8.392, 22.279], [-13.396, 9.962, 22.279], [-15.446, 11.531, 22.279]]}, "structure_relaxed_by_DFT": {"cell_angstrom": [[-0.453, 7.325, 0.0], [-13.669, 0.0, 0.0], [0.0, 0.0, 27.779]], "elements": ["O", "O", "O", "O", "O", "O", "Ta", "Ta", "O", "O", "Ta", "Ta", "O", "O", "O", "O", "Ta", "Ta", "O", "O", "Ta", "Ta", "O", "O", "O", "O", "O", "O", "O", "O", "O", "O", "O", "O", "Ta", "Ta", "O", "O", "Ta", "Ta", "O", "O", "O", "O", "Ta", "Ta", "O", "O", "Ta", "Ta", "O", "O", "O", "O", "O", "O", "O", "O", "O", "O", "O", "O", "Ta", "Ta", "O", "O", "Ta", "Ta", "O", "O", "O", "O", "Ta", "Ta", "O", "O", "Ta", "Ta", "O", "O", "O", "O", "O", "O", "Rh", "Rh", "Rh", "Rh", "Rh", "Rh", "Rh", "Rh", "Rh", "Rh", "Rh", "Rh", "Rh", "Rh", "Rh", "Rh", "Rh", "Rh", "Rh", "Rh", "Rh", "Rh", "Rh", "Rh", "Rh", "Rh", "Rh", "Rh", "Rh", "Rh", "Rh", "Rh", "Rh", "Rh", "Rh", "Rh", "Rh", "Rh", "Rh", "Rh", "Rh", "Rh", "Rh", "Rh", "Rh", "Rh", "Rh", "Rh", "Rh", "Rh", "Rh", "Rh", "Rh", "Rh", "Rh", "Rh"], "positions_angstrom": [[-4.192, 1.044, 5.5], [-11.027, 1.044, 5.5], [-13.609, 6.979, 5.936], [-6.774, 6.979, 5.936], [-6.248, 2.85, 6.247], [-13.083, 2.85, 6.247], [-4.344, 2.67, 6.421], [-11.179, 2.67, 6.421], [-2.36, 2.781, 6.409], [-9.194, 2.781, 6.409], [-4.764, 6.576, 6.381], [-11.599, 6.576, 6.381], [-4.421, 4.797, 5.952], [-11.256, 4.797, 5.952], [-1.029, 4.953, 7.202], [-7.863, 4.953, 7.202], [-0.874, 3.128, 7.468], [-7.709, 3.128, 7.468], [-2.901, 6.97, 7.013], [-9.735, 6.97, 7.013], [-1.045, 6.835, 7.433], [-7.88, 6.835, 7.433], [-5.647, 6.394, 7.989], [-12.482, 6.394, 7.989], [-4.453, 2.05, 8.139], [-11.288, 2.05, 8.139], [-0.198, 1.28, 8.318], [-7.032, 1.28, 8.318], [-6.246, 3.772, 9.036], [-13.081, 3.772, 9.036], [-1.99, 3.111, 9.109], [-8.824, 3.111, 9.109], [-1.056, 6.126, 9.492], [-7.891, 6.126, 9.492], [-5.827, 5.528, 9.813], [-12.662, 5.528, 9.813], [-3.92, 5.445, 9.83], [-10.754, 5.445, 9.83], [-5.615, 1.891, 9.84], [-12.45, 1.891, 9.84], [-5.28, 0.135, 10.263], [-12.114, 0.135, 10.263], [-2.404, 0.711, 10.404], [-9.238, 0.711, 10.404], [-2.525, 6.273, 10.832], [-9.348, 6.274, 10.82], [-4.22, 2.7, 10.819], [-11.036, 2.693, 10.831], [-2.306, 2.636, 10.845], [-9.12, 2.637, 10.84], [-0.257, 2.098, 11.124], [-7.088, 2.088, 11.154], [-6.159, 5.011, 11.574], [-12.941, 5.008, 11.556], [-1.851, 4.398, 11.628], [-8.719, 4.387, 11.665], [-1.135, 6.868, 12.309], [-7.924, 6.854, 12.312], [-3.73, 6.188, 12.37], [-10.512, 6.296, 12.408], [-2.271, 1.885, 12.865], [-9.133, 1.81, 12.87], [-0.37, 1.305, 13.142], [-7.132, 1.269, 13.185], [-5.249, 1.262, 13.351], [-12.103, 1.146, 13.115], [-0.442, 4.982, 13.116], [-7.284, 4.978, 13.172], [-7.079, 3.21, 13.674], [-0.137, 3.232, 13.591], [-4.04, 3.721, 13.515], [-10.974, 3.674, 13.691], [-3.758, 2.007, 14.269], [-10.66, 1.831, 14.044], [-5.879, 5.677, 14.284], [-12.737, 5.756, 14.135], [-3.844, 5.539, 14.115], [-10.779, 5.525, 14.068], [-1.904, 5.339, 14.39], [-8.818, 5.275, 14.378], [-0.479, 0.941, 14.961], [-7.512, 0.706, 14.905], [-3.606, 7.466, 14.559], [-10.665, 7.407, 14.906], [-21.095, 6.885, 16.565], [-23.116, 8.546, 16.391], [-17.298, 7.369, 16.548], [-19.274, 9.021, 16.558], [-21.327, 10.556, 16.554], [-22.967, 4.74, 16.419], [-11.404, 6.292, 16.588], [-13.343, 7.945, 16.544], [-15.542, 9.439, 16.434], [-17.539, 10.988, 16.523], [-19.115, 5.26, 16.401], [-11.575, 9.998, 16.509], [-13.619, 11.539, 16.543], [-15.263, 5.714, 16.477], [-21.032, 5.056, 18.392], [-23.083, 6.585, 18.377], [-17.165, 5.546, 18.391], [-19.218, 7.113, 18.388], [-21.278, 8.694, 18.4], [-23.284, 10.288, 18.375], [-11.209, 4.54, 18.391], [-13.313, 6.056, 18.375], [-15.361, 7.598, 18.372], [-17.381, 9.202, 18.42], [-19.418, 10.839, 18.388], [-11.431, 8.219, 18.36], [-13.503, 9.747, 18.413], [-15.578, 11.26, 18.357], [-21.146, 6.862, 20.281], [-23.196, 8.432, 20.281], [-17.273, 7.385, 20.281], [-19.322, 8.955, 20.281], [-21.372, 10.524, 20.281], [-22.969, 4.769, 20.281], [-11.35, 6.339, 20.281], [-13.4, 7.908, 20.281], [-15.449, 9.478, 20.281], [-17.499, 11.048, 20.281], [-19.096, 5.292, 20.281], [-11.576, 10.001, 20.281], [-13.626, 11.571, 20.281], [-15.223, 5.815, 20.281], [-21.033, 5.03, 22.175], [-23.082, 6.6, 22.175], [-17.16, 5.554, 22.175], [-19.209, 7.124, 22.175], [-21.259, 8.693, 22.175], [-23.309, 10.263, 22.175], [-11.237, 4.507, 22.175], [-13.286, 6.077, 22.175], [-15.336, 7.647, 22.175], [-17.386, 9.216, 22.175], [-19.436, 10.786, 22.175], [-11.463, 8.17, 22.175], [-13.513, 9.74, 22.175], [-15.563, 11.309, 22.175]]}, "notes_on_the_results": {"warnings": ["Relaxed from where they part, the two sides would give 1.51 J/m². The work to part is less, since a side lies lower when it's relaxed as it was first made."]}, "run_times": ["search of a film's placings with PET-MAD (140 atoms): 308 s on 16 vCPUs (AMD EPYC).", "r²SCAN+rVV10 relaxation of a slab, 5 runs (56 to 140 atoms): 31 to 1,202 s each on 16 vCPUs (AMD EPYC).", "r²SCAN+rVV10 levels of a slab (140 atoms): 198 s on 16 vCPUs (Intel Xeon)."]}